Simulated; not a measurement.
{"formula": "LaIr4In6", "space_group": "I-42m", "property": "plasma frequency and Fermi velocity", "method": {"name": "r²SCAN", "program": "The DFT code and BoltzTraP2 26.3.1", "known_error": "In our tests on 28 metals, its plasma frequencies missed the measured ones by 13% in the median and were mostly too high, most of all in the magnets Fe and FeSn, at 1.7 and 2.6 times the measured."}, "notes": ["BoltzTraP2 interpolated the bands from 1330 irreducible k-points. The sums over the Fermi surface are at 300 K, without spin–orbit coupling. The plasma frequency is Drude's, unscreened. All electrons are taken to have one mean free path λ, which isn't calculated. Correlations that make electrons heavier are left out."], "structure": {"cell": {"a": 6.955, "c": 9.971}, "sites": [["La", "2a", 0, 0, 0], ["Ir", "8i", 0.1758, 0.1758, 0.4259], ["In", "4c", 0, 0.5, 0], ["In", "8i", 0.178, 0.178, 0.7057]], "relaxed_in": "r²SCAN", "starting_structure": "a calculated one from the Alexandria database"}, "values": {"plasma_frequency_eV": 2.38, "rms_fermi_velocity_1e5_m_per_s": 2.84, "resistivity_times_mean_free_path_1e-16_ohm_m2": 26.4, "lowest_plasma_frequency_eV": 2.05, "highest_plasma_frequency_eV": 2.53, "resistivity_times_mean_free_path_along_best_axis_1e-16_ohm_m2": 23.3, "resistivity_times_mean_free_path_along_worst_axis_1e-16_ohm_m2": 35.9}, "ground_state": {"method": "r²SCAN", "program": "dft", "energy_above_hull_meV_per_atom": 34, "magnetic_order": "none"}, "notes_on_the_results": {"notes": ["The plasma frequency is 2.53 eV in the ab plane and 2.05 along c, with a root mean square of 2.38. On their own k-mesh, these sums have 0.59 states per eV and atom at the Fermi level.", "The resistivity times λ is 23.3 × 10⁻¹⁶ Ω m² in the ab plane and 35.9 along c, with a harmonic mean of 26.4."]}, "run_times": {"this_property": ["r²SCAN single point with band energies (11 atoms, 200 k-points, bands at 40 k-points): 31 s on 4 vCPUs (AMD EPYC).", "r²SCAN single point with band energies, 8 runs (11 atoms, 200 k-points): from 13 s (bands at 102 k-points) to 1.8 min (bands at 1,330 k-points) on 16 vCPUs (AMD EPYC), summing to 5.8 min.", "BoltzTraP2, band interpolation and Boltzmann transport, 5 runs (11 atoms, 4 bands): from 4 s (40 irreducible k-points) to 19 s (1,330 irreducible k-points) on 4 vCPUs (AMD EPYC), summing to 37 s.", "Together these used 97 vCPU-minutes."]}}